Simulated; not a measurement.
{"formula": "PtCrSbO6", "space_group": "P4_2nm", "property": "effective masses", "method": {"name": "r²SCAN+U without spin–orbit coupling or phonons, as the bare bands' conductivity masses, averaged over each edge's carriers at 300 K", "program": "The DFT code and BoltzTraP2 26.3.1"}, "notes": ["A carrier's mass is the harmonic mean over directions.", "The distance to the next band is the least at one k-point, among the states within 0.1 eV of the edge.", "The moments are held in their order, which a real crystal may have lost at 300 K. Another order, even of nearly the same energy, can halve or double a heavy mass.", "These masses can depend strongly on the U, and with the same U two codes differed by a quarter in one of our tests. Real carriers in such a crystal may hop as small polarons, which are left out.", "The remaining notes are on the crystal's structure and ground state.", "In our tests on oxides, the gap in r²SCAN with a U missed measured ones by 0.5 eV on average, and was about as often too wide as too narrow.", "r²SCAN+U can choose the wrong magnetic order, or give one to a crystal that really has none."], "caution": "Some of these results are doubtful; see the notes after them.", "values": {"electron_mass_mₑ": 1.2, "electron_masses_by_direction_mₑ": {"in the ab plane": 0.83, "along c": 9.1}, "electron_density_of_states_mass_mₑ": 2.8, "effective_density_of_conduction_states_at_300_K_per_cm3": 1.2e+20, "distance_to_the_next_conduction_band_of_its_spin_eV": 0.0, "hole_mass_mₑ": 7.5, "hole_masses_by_direction_mₑ": {"in the ab plane": 5.7, "along c": 22}, "hole_density_of_states_mass_mₑ": 13, "effective_density_of_valence_states_at_300_K_per_cm3": 1.2e+21, "distance_to_the_next_valence_band_of_its_spin_eV": 0.0}, "structure": {"cell": {"a": 4.579, "c": 9.303}, "sites": [["Pt", "2a", 0, 0, 0], ["Cr", "2a", 0, 0, 0.3335], ["Sb", "2a", 0, 0, 0.6657], ["O", "4c", 0.1924, 0.1924, 0.1694], ["O", "4c", 0.1917, 0.1917, 0.4995], ["O", "4c", 0.194, 0.194, 0.8314]], "relaxed_in": "r²SCAN+U (U = 1 eV on Cr)", "starting_structure": "a calculated one from the Alexandria database"}, "ground_state": {"method": "r²SCAN+U", "program": "dft", "energy_above_hull_meV_per_atom": 0, "magnetic_order": "antiferromagnetic"}, "notes_on_the_results": {"notes": ["The gap of these bands, 1.54 eV, is well under HSE06's, 2.90, but HSE06 can overstate the gaps of such compounds, so either may be the nearer.", "The magnetic cell is twice as large as the crystal's primitive cell. That folds the bands, so the next band can be the same one, brought from another wavevector."], "on_the_method": {"known_error": "We have no test on magnets or on bands as narrow as its holes', whose masses depend strongly on the functional and the U, and whose real carriers often hop as small polarons."}}, "run_times": {"this_property": ["r²SCAN+U single point with band energies, 7 runs (36 atoms, 100 k-points, spin-polarised): from 25 s (bands at 2 k-points) to 4.9 min (bands at 320 k-points) on 16 vCPUs (AMD EPYC), summing to 17 min.", "BoltzTraP2, band interpolation and Boltzmann transport (36 atoms, 20 bands, 383 irreducible k-points): 11 s on 4 vCPUs (AMD EPYC).", "Together these used 4.5 vCPU-hours."]}}